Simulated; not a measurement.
{"formula": "ZrNi4In", "space_group": "F-43m", "property": "vacancy", "of": {"defect": "In vacancy", "charge": 0}, "method": {"name": "r²SCAN supercell, relaxed in a fixed cell", "program": "dft", "known_error": "In 25 pure metals the vacancy's energy was 0.3 eV from the measured one on average and up to 1.1 eV off; no alloy or metallic compound was checked, and of magnetic compounds only two oxides, whose O vacancies were 0.3 and 0.9 eV too high."}, "notes": ["It is in a ferromagnetic supercell of 48 atoms that repeats every 9.7 Å.", "In the compound the chemical potential of In is at most its element's, and wherever it is lower, the vacancy costs less by as much."], "caution": "Some of these results are doubtful; see the notes after them.", "values": {"formation_energy_with_its_atom_put_in_its_element_eV": 1.49, "the_same_with_no_atom_moved_eV": 2.27, "element_as": "tetragonal In (space group I4/mmm)", "change_of_net_moment_muB": null}, "structure": {"cell": {"a": 6.861}, "sites": [["Zr", "4a", 0, 0, 0], ["Ni", "16e", 0.6248, 0.6248, 0.6248], ["In", "4c", 0.25, 0.25, 0.25]], "relaxed_in": "r²SCAN", "starting_structure": "a calculated one from the Materials Project"}, "ground_state": {"method": "r²SCAN", "program": "dft", "energy_above_hull_meV_per_atom": 0, "magnetic_order": "ferromagnetic", "kind_of_order_is_decided_in_this_method": false}, "notes_on_the_results": {"notes": ["Relaxing moves the nearest atoms: 12 Ni by 0.02 Å outwards; 4 Zr by 0.36 Å inwards.", "It changes the crystal's net moment by −0.56 μB. The supercell loses most of its net moment, so a lone defect's effect on the moment may be very different.", "A learned potential (PET-OMat) gave DFT its first guess, and found no other low minimum by pushing the atoms around this vacancy. From the undistorted crystal, DFT reached the same energy.", "The remaining notes are on the crystal's structure and ground state.", "The magnetic order is undecided, since the lowest states are too close to rank with confidence. DFT often gives a metal weak moments that the real one lacks, so this one's may not be real."]}, "run_times": {"this_property": ["The learned potential PET-OMat, relaxations of a supercell with a vacancy (47 atoms, 1 defect position): 21 s on 16 vCPUs (Intel Xeon).", "r²SCAN relaxation in a fixed cell, 5 runs (3×3×3 k-mesh, spin-polarised): from 37 s (48 atoms, 4 steps) to 57 s (47 atoms, 6 steps) on 16 vCPUs (AMD EPYC), summing to 4.0 min.", "r²SCAN single point, 4 runs: from 7 s (6 atoms, 6×6×6 k-mesh, spin-polarised) to 30 s (47 atoms, 3×3×3 k-mesh) on 4 vCPUs (AMD EPYC), summing to 72 s.", "r²SCAN single point (47 atoms, 6×6×6 k-mesh): 51 s on 16 vCPUs (AMD EPYC).", "Together these used 87 vCPU-minutes.", "Its runs, timed or not, include those on the perfect crystal, but not any shared ones behind its element's energy."]}}